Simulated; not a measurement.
{"formula": "Cs2LiAlBi2", "space_group": "Ibam", "property": "refractive index and optical absorption", "method": {"name": "r²SCAN with spin–orbit coupling, by independent particles, with the shift that would give HSE06's gap without the coupling, and without excitons, local fields or phonons", "program": "dft", "known_error": "In our tests it missed 15 measured gaps of compounds of Tl, Pb or Bi by 0.4 eV on average, mostly too low, and eight refractive indices were 4% too high."}, "notes": ["Each transition is smeared by 0.1 eV, which limits how well an onset is placed.", "The remaining notes are on the crystal's structure and ground state.", "Without spin–orbit coupling, the gap in r²SCAN+rVV10 of a compound of Pb, Bi or Po can be far wider than the real one, as it is in PbTe and Bi₂Te₃.", "With spin–orbit coupling a gap in r²SCAN+rVV10 is usually too narrow, so it needn't be nearer the real one than the gap without."], "values": {"refractive_index_at_long_wavelengths": 3.06, "electronic_permittivity": 9.34, "refractive_index_at_589_nm": 3.5, "refractive_index_at_589_nm_by_polarisation": {"along a": 3.42, "along b": 3.29, "along c": 3.79}, "birefringence_at_long_wavelengths": 0.364, "birefringence_at_589_nm": 0.502, "abbe_number": null, "onset_of_direct_absorption_at_1_per_μm_eV": 1.1, "onset_above_band_gap_eV": 0.37, "onset_of_direct_absorption_at_10_per_μm_eV": 1.77, "direct_absorption_at_589_nm_per_μm": 24, "efficiency_of_an_ideal_solar_cell_0.5_μm_thick_by_direct_absorption_percent": 19.0}, "structure": {"cell": {"a": 7.089, "b": 17.36, "c": 7.034}, "sites": [["Cs", "8j", 0.2318, 0.1724, 0], ["Li", "4a", 0, 0, 0.25], ["Al", "4b", 0.5, 0, 0.25], ["Bi", "8j", 0.2265, 0.4128, 0]], "relaxed_in": "r²SCAN+rVV10", "starting_structure": "a calculated one from the Alexandria database"}, "ground_state": {"method": "r²SCAN+rVV10", "program": "dft", "energy_above_hull_meV_per_atom": 0, "magnetic_order": "none"}, "notes_on_the_results": {"notes": ["Every transition is moved up by 0.12 eV, which without the coupling would make the least direct gap 1.38 eV, as in HSE06. The coupling narrows r²SCAN's least direct gap by 0.55 eV, to 0.71 eV, which the shift makes 0.83 eV. It narrows r²SCAN's band gap by 0.56 eV, and the same change turns the 1.30 eV in HSE06 into 0.73 eV.", "Some polarisation reaches 1 per μm at 1.08 eV, and at 1.37 eV all of them do, a spread of 0.29 eV. By axis, it is first reached at 1.09 eV along a, 1.37 eV along b and 1.08 eV along c.", "Up to 8 eV, the mean ε₂, smoothed by 0.1 eV, has a peak of 12 at 3.6 eV.", "Light of 589 nm lies above the direct gap, so the index there is the real part of a complex one, which we haven't tested and which can change fast with the wavelength. The mean index doesn't rise from 656 nm to 486, where it is 3.69 and 3.37, so it has no Abbe number.", "Sunlight (AM1.5G) offers 58.7 mA/cm² above the band gap of 0.73 eV, of which a film 500 nm thick on a mirror, with no reflection at its front, absorbs 45.9 by direct transitions. With only the radiative loss of a perfect absorber with that gap, a film's efficiency would be 19.0%.", "Without the coupling, by the same functional and shift, absorption would reach 1 per μm at 1.55 eV, which is 0.25 eV above its band gap of 1.30 eV; the spread between polarisations would be 0.22 eV; at 589 nm the absorption would be 13 per μm and the index 3.65; a film's efficiency would be 26.7%."]}, "run_times": {"this_property": ["r²SCAN single point, 2 runs (12 atoms): 7 s (24 k-points) and 26 s (120 k-points) on 4 vCPUs.", "r²SCAN single point with band energies (12 atoms, 24 k-points, bands at 45 k-points): 5 s on 16 vCPUs (AMD EPYC).", "r²SCAN single point with band energies (12 atoms, 24 k-points, bands at 18 k-points): 23 s on 4 vCPUs (Intel Xeon).", "HSE06 single point with band energies (12 atoms, 32 k-points, bands at 7 k-points): 23 s on 16 vCPUs (AMD EPYC).", "r²SCAN+SOC single point with band energies (12 atoms, 24 k-points, with a search for the band edges over many further k-points): 20 s on 16 vCPUs (AMD EPYC).", "r²SCAN+SOC single point with independent-particle optics (12 atoms, 147 k-points, 1,176-point k-mesh for the optics, 256 bands): 7.8 min on 16 vCPUs (AMD EPYC).", "r²SCAN single point with independent-particle optics (12 atoms, 147 k-points, 1,176-point k-mesh for the optics, 128 bands): 58 s on 16 vCPUs (AMD EPYC).", "r²SCAN single point with independent-particle optics (12 atoms, 36 k-points, 18-point k-mesh for the optics, 128 bands, k·p interpolation between the k-points): 99 s on 4 vCPUs (Intel Xeon).", "Together these used 2.7 vCPU-hours."]}}